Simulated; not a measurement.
{"formula": "LiSmP4O12", "space_group": "C2/c", "property": "refractive index and optical absorption", "method": {"name": "r²SCAN by independent particles, moved to HSE06's gap, without excitons, local fields, phonons or spin–orbit coupling", "program": "our DFT code"}, "notes": ["The 4f electrons of Sm are held in the core, so every transition from or to them is missing, and the real crystal can absorb light below these onsets.", "The onsets share the error of HSE06's gap. In our tests on 19 crystals other than halides to which it gave over 6 eV, HSE06 missed the measured gap, mostly an edge of absorption, by 0.65 eV on average, and was usually too narrow.", "The remaining notes are on the crystal's structure and ground state.", "Sm is calculated as trivalent, with its 4f electrons held in the core, so their moment and levels are left out. Its PAW file is pslibrary's, regenerated with an added f projector that was set by agreement with VASP.", "Sm's empty 4f level may really lie below the conduction band, and narrow the gap.", "The gap in r²SCAN is usually too narrow, unless a real 4f level lies inside it."], "values": {"refractive_index_at_long_wavelengths": 1.61, "electronic_permittivity": 2.58, "refractive_index_at_589_nm": 1.62, "refractive_index_at_589_nm_by_polarisation": {"along b": 1.61, "nearly perpendicular to the bc plane": 1.61, "at 3° from c": 1.64}, "birefringence_at_long_wavelengths": 0.028, "birefringence_at_589_nm": 0.029, "abbe_number": 80, "onset_of_direct_absorption_at_1_per_μm_eV": 8.44, "onset_above_band_gap_eV": 0.32, "onset_of_direct_absorption_at_10_per_μm_eV": 8.72, "direct_absorption_at_589_nm_per_μm": 0, "efficiency_of_an_ideal_solar_cell_0.5_μm_thick_by_direct_absorption_percent": 0.0}, "structure": {"cell": {"a": 16.391, "b": 7.043, "c": 9.709, "beta": 126.25}, "sites": [["Li", "4e", 0, 0.2042, 0.25], ["Sm", "4e", 0, 0.7017, 0.25], ["P", "8f", 0.1379, 0.0554, 0.1624], ["P", "8f", 0.1476, 0.3455, 0.5967], ["O", "8f", 0.065, 0.0047, 0.2022], ["O", "8f", 0.0724, 0.408, 0.4164], ["O", "8f", 0.1138, 0.2193, 0.0475], ["O", "8f", 0.1294, 0.3858, 0.7266], ["O", "8f", 0.1585, 0.1208, 0.5844], ["O", "8f", 0.2442, 0.083, 0.3443]], "relaxed_in": "r²SCAN", "starting_structure": "a measured one from the Crystallography Open Database"}, "ground_state": {"method": "r²SCAN", "program": "our DFT code", "energy_above_hull_meV_per_atom": 0, "magnetic_order_without_4f_moments": "none"}, "notes_on_the_results": {"notes": ["Every transition is moved up by 1.18 eV, which makes the least direct gap 8.14 eV, as in HSE06. That is also its band gap, to within 0.02 eV.", "The transition across r²SCAN's least direct gap, at Γ, is forbidden or nearly so: its Kane energy 2|p|²/m is under 0.01 eV. The first transition at that point whose mean Kane energy is 1 eV or more lies 0.67 eV higher.", "Direct absorption that is under 1 per μm, but can still matter in a thick piece, begins at the least direct gap of 8.14 eV.", "Some polarisation reaches 1 per μm at 8.42 eV, and at 8.58 eV all of them do, a spread of 0.16 eV. The first polarisation lies at 25° from a and the last at 52° from c, 81° apart.", "Up to 15 eV, the mean ε₂, smoothed, has peaks of 2.5 at 10.0 eV and 3.7 at 12.0 eV."], "on_the_method": {"known_error": "We have no test with 4f electrons held in the core, and in our tests on 54 other crystals with direct gaps over 1.2 eV, it missed the refractive index measured below the gap by 3% on average."}}, "run_times": {"this_property": ["Our DFT code, HSE06 single point with band energies (36 atoms, 16 k-points, bands at 4 k-points): 3.4 min on 16 vCPUs (AMD EPYC).", "Our DFT code, r²SCAN single point with independent-particle optics, 2 runs (36 atoms, 45 k-points): 19 s (1 k-point for the optics, 86 empty bands) and 4.5 min (124 empty bands) on 16 vCPUs (AMD EPYC).", "Together these used 2.2 vCPU-hours."]}}